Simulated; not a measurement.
{"formula": "Rb3Tl3AgCl8", "space_group": "C2/m", "property": "magnetic ground state among collinear orders", "method": {"name": "r²SCAN+rVV10", "program": "dft", "known_error": "On insulators without a U in our tests, it told rightly whether a magnet has a net moment or is an antiferromagnet in 124 of 135, missed measured ordered moments by 0.4 μB on average, and gave an order to 9 of 22 that really have none. Its competing phases and elements may have used any of our builds. Put on one zero, their energies agreed within 0.13 meV per atom in nine of ten, but about one magnetic run in fifty ended in another state."}, "notes": ["The moments are spins alone, and a site's is that within a sphere whose radius is about 0.4 of its atom's shortest bond.", "A label such as Cl2 counts that element's sites, in the structure's order.", "The values with spin–orbit coupling rest on a further run, with no atom moved and the spins started along c. All the others leave it out.", "Without a U, the gap in r²SCAN+rVV10 of a compound with moments on an open d shell can be several times too narrow."], "caution": "Some of these results are doubtful; see the notes after them.", "structure": {"cell": {"a": 15.444, "b": 9.037, "c": 8.997, "beta": 124.72}, "sites": [["Rb", "2a", 0, 0, 0], ["Rb", "4f", 0.25, 0.25, 0.5], ["Tl", "2d", 0, 0.5, 0.5], ["Tl", "4e", 0.25, 0.25, 0], ["Ag", "2b", 0, 0.5, 0], ["Cl", "4i", 0.251, 0, 0.2481], ["Cl", "4i", 0.3065, 0, 0.8087], ["Cl", "8j", 0.0021, 0.2864, 0.7836]], "relaxed_in": "r²SCAN+rVV10", "starting_structure": "a calculated one from the Alexandria database"}, "values": {"magnetic_order": "antiferromagnetic", "kind_of_order_is_decided_in_this_method": true, "net_moment_μB_per_formula_unit": 0.0, "site_moments_μB": {"Ag": [0.4, -0.4], "Cl2": [0.13, -0.13], "Cl3": [0.06, -0.06]}, "with_spin_orbit": {"sizes_of_spin_moments_μB": {"Ag": 0.39}}, "without_it_on_the_same_k_points": {"sizes_of_spin_moments_μB": {"Ag": 0.4}}, "list_of_orders": [{"order": "the ground state's order (spins opposed in all of the Ag–Ag pairs at 8.95 Å and none at 9.00 Å)", "energy_meV_per_magnetic_atom": -1.1}, {"order": "spins opposed in all of the Ag–Ag pairs at 8.95 Å and all at 9.00 Å", "energy_meV_per_magnetic_atom": -0.9}, {"order": "spins opposed in half of the Ag–Ag pairs at 8.95 Å and none at 9.00 Å", "energy_meV_per_magnetic_atom": -0.7}, {"order": "spins opposed in half of the Ag–Ag pairs at 8.95 Å and all at 9.00 Å", "energy_meV_per_magnetic_atom": -0.6}, {"order": "parallel spins", "energy_meV_per_magnetic_atom": 0}]}, "ground_state": {"method": "r²SCAN+rVV10", "program": "dft", "energy_above_hull_meV_per_atom": 99}, "notes_on_the_results": {"notes": ["By their coarse meshes of k-points, the list's energies can be several meV off.", "Spins are opposed in all of the Ag–Ag pairs at 8.95 Å and in none at 9.00 Å. The spins form alternating (100) layers, 6.3 Å apart. With its spins parallel, the net moment is 1.00 μB per formula unit, which counts the spin outside the spheres too. The spins lie 8.9 Å or more apart and hardly couple, so they would be paramagnetic at all but the lowest temperatures.", "This is the lowest state found from seven collinear starts. The list's distances and energies, per Ag, are from rougher runs with fewer k-points, on the structure relaxed from parallel spins. With the full k-points, and relaxed only where that promised a gain, this state lies 1.1 meV per Ag below parallel spins. Relaxing this order promised next to no gain, so its structure is the one to which the parallel start relaxed. The list leaves out further states, from +0.1 up.", "The ground state's band edges weren't searched for again with spin–orbit coupling, so its gap with that may be too wide."]}}